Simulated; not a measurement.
{"formula": "Na2UTe2O10", "space_group": "C2/m", "property": "band gap", "method": {"name": "HSE06, without phonons or spin–orbit coupling, but for the values that name the coupling", "program": "dft"}, "notes": ["The change that spin–orbit coupling makes to the gap is from HSE06 made self-consistent with it.", "Coordinates of k are in the reciprocal axes of the conventional cell."], "values": {"band_gap_eV": 3.94, "gap_type": "indirect", "valence_top_at": "zone-boundary point k = (0.5, 0.5, −0.5)", "conduction_bottom_at": "Γ", "least_direct_gap_eV": 4.02, "least_direct_gap_at": "Γ", "band_gap_with_spin_orbit_eV": 3.92, "gap_type_with_spin_orbit": "indirect, but nearly direct", "least_direct_gap_with_spin_orbit_eV": 3.94}, "structure": {"cell": {"a": 12.559, "b": 3.894, "c": 8.565, "beta": 91.88}, "sites": [["Na", "4i", 0.282, 0, 0.2128], ["U", "2a", 0, 0, 0], ["Te", "4i", 0.4337, 0, 0.6477], ["O", "4i", 0.0486, 0, 0.3109], ["O", "4i", 0.1435, 0, 0.9816], ["O", "4i", 0.2943, 0, 0.693], ["O", "4i", 0.416, 0, 0.422], ["O", "4i", 0.4997, 0, 0.8544]], "relaxed_in": "r²SCAN", "starting_structure": "a calculated one from the Open Quantum Materials Database"}, "ground_state": {"method": "r²SCAN", "program": "dft", "energy_above_hull_meV_per_atom": 28, "band_gap_eV": 2.41, "band_gap_with_spin_orbit_eV": 2.19, "magnetic_order": "none"}, "notes_on_the_results": {"notes": ["A uranyl group also absorbs light from about 2.5 eV (Skrodzki et al., 2018, Sci. Rep. 8, 11629), by an excitation within the group, which a band gap leaves out."]}, "run_times": {"this_property": ["HSE06 single point with band energies, 2 runs (15 atoms): 40 s (24 k-points, bands at 2 k-points) and 82 s (48 k-points, bands at 3 k-points) on 16 vCPUs (AMD EPYC).", "HSE06+SOC single point with band energies (15 atoms, 24 k-points, bands at 2 k-points): 4.9 min on 16 vCPUs (AMD EPYC).", "Together these used 1.9 vCPU-hours."]}}